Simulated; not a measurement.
{"formula": "Cs3NbTe2S2", "space_group": "Fmm2", "property": "band gap", "method": {"name": "HSE06, without phonons or spin–orbit coupling, but for the values that name the coupling", "program": "dft", "known_error": "In our tests on 150 semiconductors to which it gave 1 to 4 eV, HSE06 missed the measured gap by 0.3 eV on average, and was up to about 1 eV too narrow in ionic ones."}, "notes": ["The change that spin–orbit coupling makes to the gap is from HSE06 made self-consistent with it.", "In our tests on 16 gaps under 4 eV, HSE06 with the coupling was 0.2 eV narrower than measured on average, and it can be 1 eV narrower in an ionic crystal.", "Coordinates of k are in the reciprocal axes of the conventional cell."], "values": {"band_gap_eV": 2.43, "gap_type": "direct", "valence_top_at": "zone-boundary point k = (0, 0, 1)", "conduction_bottom_at": "zone-boundary point k = (0, 0, 1)", "least_direct_gap_eV": 2.43, "band_gap_with_spin_orbit_eV": 2.3, "gap_type_with_spin_orbit": "indirect", "least_direct_gap_with_spin_orbit_eV": 2.36}, "structure": {"cell": {"a": 11.641, "b": 12.878, "c": 9.029}, "sites": [["Cs", "4a", 0, 0, 0], ["Cs", "8b", 0.25, 0.25, 0.1105], ["Nb", "4a", 0, 0, 0.5251], ["Te", "8c", 0, 0.1716, 0.3611], ["S", "8d", 0.1567, 0, 0.6705]], "relaxed_in": "r²SCAN+rVV10", "starting_structure": "a calculated one, made by putting other elements into a structure from the Materials Project or the Crystallography Open Database and relaxing it with the learned potential PET-OMat"}, "ground_state": {"method": "r²SCAN+rVV10", "program": "dft", "energy_above_hull_meV_per_atom": 47, "band_gap_eV": 1.98, "band_gap_with_spin_orbit_eV": 1.86, "magnetic_order": "none"}, "notes_on_the_results": {"notes": ["The valence bands are as high at the zone-boundary point k = (0, 1, 0), to within 0.01 eV."]}, "run_times": {"this_property": ["HSE06 single point with band energies, 2 runs (8 atoms): 10 s (16 k-points, bands at 1 k-point) and 19 s (3×3×3 k-mesh, bands at 4 k-points) on 16 vCPUs.", "HSE06+SOC single point with band energies (8 atoms, 16 k-points, bands at 1 k-point): 38 s on 16 vCPUs (AMD EPYC).", "Together these used 18 vCPU-minutes."]}}